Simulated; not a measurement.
{"formula": "Cr2VI6", "space_group": "C2/m", "property": "magnetic ground state among collinear orders", "method": {"name": "r²SCAN+U+rVV10 (U = 1 eV on Cr and 1 eV on V)", "program": "dft", "known_error": "On oxides and halides with a U in our tests, it told rightly whether a magnet has a net moment or is an antiferromagnet in 158 of 184, missed measured ordered moments by 0.3 μB on average, and gave an order to 10 of 11 that really have none. Its competing phases and elements may have used any of our builds. Put on one zero, their energies agreed within 0.13 meV per atom in nine of ten, but about one magnetic run in fifty ended in another state."}, "notes": ["The moments are spins alone, and a site's is that within a sphere whose radius is about 0.4 of its atom's shortest bond.", "A label such as I1 counts that element's sites, in the structure's order.", "The values with spin–orbit coupling rest on a further run, with no atom moved and the spins started along c. All the others leave it out.", "In our tests on five chlorides and bromides, the gap in r²SCAN with a U was up to 1.5 eV too narrow."], "caution": "Some of these results are doubtful; see the notes after them.", "structure": {"cell": {"a": 18.813, "b": 4.008, "c": 8.172, "beta": 103.06}, "sites": [["Cr", "4i", 0.3384, 0, 0.6594], ["V", "2a", 0, 0, 0], ["I", "4i", 0.1588, 0, 0.0993], ["I", "4i", 0.1655, 0, 0.5774], ["I", "4i", 0.5054, 0, 0.7584]], "relaxed_in": "r²SCAN+U+rVV10 (U = 1 eV on Cr and 1 eV on V)", "starting_structure": "a calculated one from the Alexandria database"}, "values": {"magnetic_order": "ferromagnetic", "kind_of_order_is_decided_in_this_method": false, "net_moment_μB_per_formula_unit": 11.0, "magnetisation_T": 0.43, "site_moments_μB": {"Cr": 3.76, "V": 2.68, "I1": -0.08, "I2": -0.05}, "with_spin_orbit": {"sizes_of_spin_moments_μB": {"Cr": 3.77, "V": 2.68}, "net_spin_moment_μB_per_formula_unit": 11.01}, "without_it_on_the_same_k_points": {"sizes_of_spin_moments_μB": {"Cr": 3.76, "V": 2.68}, "net_spin_moment_μB_per_formula_unit": 11.0}, "list_of_orders": [{"order": "parallel spins", "energy_meV_per_magnetic_atom": 0}, {"order": "spins opposed in none of the Cr–Cr pairs at 4.01 Å, all at 4.24 Å, none of the Cr–V pairs at 7.05 Å and all at 7.35 Å", "energy_meV_per_magnetic_atom": 0.4}, {"order": "spins opposed in none of the Cr–Cr pairs at 4.01 Å, all at 4.24 Å, all of the Cr–V pairs at 7.05 Å and all at 7.35 Å", "energy_meV_per_magnetic_atom": 1.8}, {"order": "spins opposed in all of the Cr–Cr pairs at 4.01 Å, half at 4.24 Å, half of the Cr–V pairs at 7.05 Å and all at 7.35 Å", "energy_meV_per_magnetic_atom": 4.9}, {"order": "Cr opposed to V (spins opposed in none of the Cr–Cr pairs at 4.01 Å, none at 4.24 Å, all of the Cr–V pairs at 7.05 Å and all at 7.35 Å)", "energy_meV_per_magnetic_atom": 9.2}]}, "ground_state": {"method": "r²SCAN+U+rVV10", "program": "dft", "energy_above_hull_meV_per_atom": 15}, "notes_on_the_results": {"notes": ["By their coarse meshes of k-points, the list's energies can be several meV off.", "The magnetic order is undecided, since the lowest states are too close to rank with confidence. One of them has opposed spins and no net moment, and the values are for another.", "This is the lowest state found from 19 collinear starts. The list's distances and energies, per Cr or V atom, are from rougher runs with fewer k-points, on the structure relaxed from parallel spins. With the two compared states relaxed and with the full k-points, the best other state lies 0.1 meV per Cr or V atom higher. The gap depends on the order: in r²SCAN+U+rVV10 and on the same k-points, another state, with opposed spins and no net moment, has a gap that is 0.18 eV wider. In the rougher runs, an opposed order at +3.0 meV per Cr or V atom has a gap in r²SCAN+U+rVV10 that is 0.41 eV wider than parallel spins'. The list leaves out further states, from +2.0 up.", "The electrons with a U may settle in several states, and this is the lowest that a search found in this cell."]}}